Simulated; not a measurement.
{"formula": "Sr2CoSbO6", "space_group": "C2/m", "property": "barrier to an ion's migration", "of": {"ion": "O", "charge": -2, "mechanism": "vacancy", "path": "the easiest"}, "method": {"name": "HSE06 in a supercell, on paths from nudged elastic bands in the learned potential PET-OMat", "program": "The DFT code, with UPET 0.3.1 and ASE 3.30 for the paths", "known_error": "In our tests on 21 barriers of charged defects in insulators, nearly all of them vacancies, HSE06 missed the measured one by 0.16 eV on average and was too low in 17, where r²SCAN missed by 0.13 eV; none of those tests was on a magnet."}, "notes": ["The barrier is the least energy, above the lowest form of one isolated vacancy, at which the hops that were found join into an endless path. The energy to make the vacancy, its binding to other defects, and zero-point motion are left out.", "The potential's own figures come from structures that the learned potential PET-OMat relaxed and DFT didn't. The potential was trained on PBE, and has no notion of charge.", "HSE06 samples the supercell's whole zone with one special k-point.", "An element's sites are numbered in the order in which the structure lists them.", "The search follows a limited number of forms and hops, and can miss a lower path.", "Fixed settings of the search for hops, unless a run says otherwise: BFGS relaxes the defect's forms to 0.015 eV/Å or for 150 steps, whichever comes first. Each hop is first relaxed halfway along, in up to 5 of the roomiest ways past the atoms in between. Only hops that may bear on a barrier, and a few more, get a band, by one of those ways. Another way gets one only if its middle lies below that band's top, so a lower way can be missed. A band starts with 5 to 9 images between its ends, and has springs of 1 eV/Å² and the improved tangent. FIRE moves it to 0.3 eV/Å or for 25 steps, and then, with its top image climbing and looser limits for the others, to 0.04 eV/Å or for 80 steps. A band that passes a resting place is split there. A top image that hasn't settled is then moved on its own, by BFGS. A hop is given up if its ends relax to other places, if over 0.12 eV/Å is left on its top image, or if an atom jumps over 2.2 Å between images. In a larger cell BFGS relaxes each form and saddle to 0.01 eV/Å or for 110 steps, with a saddle kept from moving along its unstable mode, or along its band if none is found. It counts as lost there if its fastest atom's distance to one of its 4 nearest neighbours changes by over 0.3 Å. Any band still running 120 minutes into the search is stopped, and so is any relaxation at 180 minutes.", "Fixed settings of the denser bands in PET-OMat: up to 12 hops that still have no saddle, and may decide the easiest path or the barrier that was asked for, get such bands from two starts, and keep the lower. Those have 7 to 35 images between their ends, whatever number the run has set, and springs of 5 eV/Å². FIRE moves them whole for up to 250 steps, and only then do their top images climb, by BFGS. They are given up 220 minutes into the search, and in this potential the search's other two limits on time are 180 minutes longer than usual.", "Fixed settings of DFT's correction of a hop: it takes up to 10 quasi-Newton steps, which start from the potential's force constants and move no atom over 0.2 Å. They end once the next is predicted to change the energy by under 0.02 eV, or 0.06 after the last that is allowed, and that change is added. A saddle whose first forces reach 0.15 eV/Å (rms) is also tested by a step off it, if any step is left. HSE06 takes its own such steps after the semilocal functional's, from that one's geometry and force constants wherever it has settled the cell.", "The values leave out spin–orbit coupling.", "The remaining notes are on the crystal's structure and ground state.", "In our tests on oxides, the gap in r²SCAN with a U missed measured ones by 0.5 eV on average, and was about as often too wide as too narrow.", "r²SCAN+U can choose the wrong magnetic order, or give one to a crystal that really has none."], "caution": "Some of these results are doubtful; see the notes after them.", "structure": {"cell": {"a": 9.544, "b": 5.648, "c": 5.687, "beta": 126.13}, "sites": [["Sr", "4i", 0.2497, 0, 0.7481], ["Co", "2a", 0, 0, 0], ["Sb", "2d", 0, 0.5, 0.5], ["O", "4i", 0.2435, 0, 0.1934], ["O", "8j", 0.0271, 0.2548, 0.2837]], "relaxed_in": "r²SCAN+U (U = 2.3 eV on Co)", "starting_structure": "a calculated one from the Materials Project"}, "values": {"barrier_eV": 0.79, "hops_calculated_in_DFT": [{"between": "O2 and O2", "length_Å": 2.8, "direction": "in the ac plane", "saddle_above_the_lowest_form_eV": 0.12}, {"between": "O2 and O2", "length_Å": 2.77, "direction": "along b", "saddle_above_the_lowest_form_eV": 0.14}, {"between": "O2 and O1", "length_Å": 2.8, "saddle_above_the_lowest_form_eV": 0.5}, {"between": "O2 and O1", "length_Å": 2.8, "saddle_above_the_lowest_form_eV": 0.79}, {"between": "O2 and O1", "length_Å": 2.8, "saddle_above_the_lowest_form_eV": 0.79}, {"between": "O2 and O2", "length_Å": 2.95, "direction": "in the ac plane", "saddle_above_the_lowest_form_eV": 0.99}, {"between": "O2 and O2", "length_Å": 2.88, "direction": "along b", "saddle_above_the_lowest_form_eV": 0.99}], "energy_above_the_lowest_form_eV": {"O2": 0.0, "O1": 0.25}, "neighbours_of_the_moving_ion": {"at_the_limiting_saddle": "1 Co at 1.72 Å and 2 Sr at 2.43 Å", "nearest_other_atom_there": "O at 2.76 Å", "nearest_Co_there_had_they_not_moved": "1.60 Å", "nearest_Co_when_it_is_on_its_lattice_site": "1 at 1.90 Å"}, "by_the_learned_potential_alone": {"barrier_without_size_correction_eV": 0.67, "energies_along_the_limiting_hop_without_size_correction_eV": [0.05, 0.05, 0.4, 0.67, 0.33, 0.06, 0.0], "limiting_hop_bows_by_Å": 0.1}}, "ground_state": {"method": "r²SCAN+U", "program": "dft", "energy_above_hull_meV_per_atom": 5, "magnetic_order": "antiferromagnetic", "kind_of_order_is_decided_in_this_method": false}, "notes_on_the_results": {"notes": ["Those differ slightly, which adds to the error of any difference between the runs, and can by itself fail a check.", "The supercell has 80 atoms and repeats every 11.1 Å, with the crystal's lattice held. The vacancy is made by removing O²⁻, against a uniform background charge, so no polaron goes with it. The lattice is r²SCAN+U's, and HSE06's own could give another barrier. The potential has no notion of charge, so its own energies may be those of another charge.", "In PET-OMat the perfect supercell is slightly unstable: relaxed from small random shifts, its atoms end up to 0.17 Å from their sites, and its energy falls by 0.7 meV per atom, or 0.05 eV in all. The hops are those of the distorted supercell, with one of each kind standing for the rest, though sites that should be alike differ by 0.04 eV.", "As the potential relaxes it in this supercell, without DFT, the vacancy is lowest at O1. It is 0.01 eV higher at O2.", "The barrier isn't corrected for the strain between the defect and its periodic copies, which is often worth 0.1 eV. The potential's correction, from a cell of 320 atoms (16.0 Å), wasn't applied, since the potential misses HSE06's energy for a form or saddle here by over 0.2 eV. The potential's own barrier is about the same in both cells, at 0.67 and 0.70 eV. By a sum over point charges, the charge's interaction with its copies makes the barrier too high by about 0.5 eV divided by the static permittivity, which wasn't calculated.", "For comparison, r²SCAN+U by the DFT code puts the limiting saddle 0.81 eV above the same form of the vacancy, in the same supercell, where HSE06 has 0.78.", "The supercell's net moment is 0.0 μB with the vacancy at rest, and 0.0 at the saddle, where the moving O has 0.3. Each was started from one pattern of spins, and other states of the spins or orbitals, which weren't searched, could shift the barrier.", "On the vacancy as r²SCAN+U had relaxed it, HSE06 found forces of 0.12 eV/Å (rms), and took 2 steps, which moved atoms by up to 0.09 Å. On the saddle as r²SCAN+U had relaxed it, HSE06 found forces of 0.12 eV/Å (rms), and took 1 step, which moved atoms by up to 0.04 Å.", "Of 15 candidate hops, the potential has a finished band for 9. With no correction for the cell's size, it has the limiting hop's top at 0.67 eV. The lowest hops that this calculation left to the potential are one from O2 to O1, of 2.81 Å, with its top at 0.43 eV; one from O2 to O2, of 3.44 Å along [101], at 1.74 eV. Those with no finished band include one from O1 to O1, of 3.63 Å, whose roughly relaxed middle lies at 2.03 eV.", "HSE06's barrier was sought only for the easiest path. In the semilocal functional, the easiest path takes 0.81 eV, and joining hops into one network in all three directions takes 0.81 eV, by a calculation that rests partly on structures which only the potential relaxed.", "To the potential this lattice is squeezed, with a mean pressure of 4.8 GPa, which can shift its own values. PET-OMat learned the oxides and fluorides of Co with a Hubbard U. PET-OMat takes no spins as input, and learned mostly from parallel ones.", "In the supercell the potential has 0.67 eV for the saddle that limits its own easiest path, and on the same structures, with no atom moved, a second potential, MACE-MPA-0, has 0.73 eV."]}, "run_times": {"this_property": ["HSE06 single point, 24 runs (spin-polarised): from 33 s (20 atoms, 18 k-points) to 7.4 min (79 atoms, 1 k-point, charged cell) on 16 vCPUs, summing to 95 min.", "r²SCAN+U single point, 39 runs (spin-polarised): from 18 s (20 atoms, 18 k-points) to 4.5 min (79 atoms, 1 k-point, charged cell) on 4 vCPUs, summing to 75 min.", "The learned potential PET-OMat, relaxations and nudged elastic bands for a vacancy's hops, then single points of the smaller cell in MACE-MPA-0 (79 atoms, at least 9 paths, minima and saddles relaxed again with 319 atoms): 6.8 min on 16 vCPUs (AMD EPYC).", "The learned potential PET-OMat, finite-difference Hessian to precondition DFT's steps, 9 runs (79 atoms): 37 to 83 s each on 4 vCPUs, summing to 8.6 min.", "r²SCAN+U single point, with its SCF unconverged, 12 runs (79 atoms, 1 k-point, spin-polarised, charged cell): 9.2 to 20 min each on 4 vCPUs, summing to 2.6 h.", "r²SCAN+U single point, 18 runs (79 atoms, 1 k-point, spin-polarised, charged cell): 2.2 to 11 min each on 16 vCPUs, summing to 93 min.", "r²SCAN+U single point, 3 runs (79 atoms, 1 k-point, spin-polarised, charged cell): 6.6 to 9.0 min each on 4 vCPUs (Intel Xeon), summing to 24 min.", "Together these used 69 vCPU-hours."]}}